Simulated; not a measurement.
{"fragment": "Si", "formula": "Si", "covered_by": "Si*, 4 in the cell, or 2.6 a nm²", "face": "NiSi(111)", "about": "Part of a network of reactions for the thermal atomic layer deposition of NiSi on itself. The slab was cut from the crystal at rev-vdW-DF2's lattice (a = 5.156, b = 3.364, c = 5.600 Å), and is 8.2 Å thick, with its lowest 57% of atoms held and Ni and Si outermost. In rev-vdW-DF2 it had the lowest surface energy, by only 1 to 3%, of 39 endings of 9 low-index faces that aren't polar, each in its smallest cell, at chemical potentials midway between those of the film's equilibria with its two neighbouring solids. In rev-vdW-DF2's tests of this slab with Cl, CO and an adatom, a finer k-mesh than the energies' moved an energy of adsorption by up to 0.01 eV (0.8%), a wider cell (where the site was the same) by 0.009 eV (0.7%), and more held layers by 0.03 eV (2.3%), where the percentages are of those energies' mean size.", "method": "Plane-wave PAW DFT in our DFT code. rev-vdW-DF2 made the structures and vibrations, from starts that learned potentials proposed, and r²SCAN+rVV10, optB88-vdW and RPBE are single points on those structures. optB88-vdW is close kin to rev-vdW-DF2, so their agreement shows little. RPBE has no dispersion, so it binds large fragments too weakly, to the slab and to each other. A star marks what is adsorbed. Energies are electronic, with no zero-point energy unless they say so. PET-MAD ran with D3 dispersion. The slab is Ni56Si64, with its lowest 68 atoms held, in a cell of 1.54 nm² by 22.5 Å, with a dipole correction. Its k-mesh is 2×2 shifted for structures and 3×3 shifted for energies, which are extrapolated from a Gaussian smearing of 0.2 eV. Each energy had a search for lower electronic states. rev-vdW-DF2's also tested for a magnet, and the other methods have spin only where it found one. In a bond or a structure the slab's atoms are marked (s) and the layer's (l), and z is from the slab's highest atom under the layer alone. Atoms count as bonded within 1.22 times the sum of their covalent radii plus 0.1 Å, and hollows of different stacking aren't told apart. Wavenumbers are with the slab held still, so by the reduced mass the stretch of a bond to one of its atoms is too low, by up to about half where that atom is much the lighter. The layer is held still too, so the stretch of a heavy atom's bond to one of its light atoms can be several times too low. The layer serves as the surface. Its atoms stay near their places in the lowest arrangement found in which all touch the slab, and none of the slab's moves by over about 1.8 Å. Each energy is taken against that layer alone. Whatever the equation names is added to the whole layer. Whether such a layer would form, or last at a process's temperature, isn't tested here.", "the_layer_alone_in_rev-vdW-DF2": {"copies_by_their_bonds": {"Si to 2 Ni and 3 Si": 4}}, "known_errors": ["Against 9 binding energies of H, O and small molecules on Ru, Rh and Ir, derived from measurements, the mean absolute error was 0.33 eV (29% of the mean size) in rev-vdW-DF2, 0.49 (43%) in r²SCAN+rVV10, 0.33 (29%) in optB88-vdW and 0.29 (25%) in RPBE. In rev-vdW-DF2, all of them were too strong. RPBE's error is mostly that of NH₃ and two alkanes, which it binds too weakly or not at all. In rev-vdW-DF2, 7 differences between them of over 0.2 eV (0.61 on average) were 25% off, and 100% had the right sign. So rev-vdW-DF2 missed our pass mark (0.2 eV and 25%, with differences under 50% off and 85% right in sign). Trends between faces are barely tested. No measured case had a halogen, a precursor or a large ligand, or was on Mo or a compound.", "No measured case had B, Si, P, a bare cluster or a C–C scission, and the error in an energy of formation grows with each atom.", "That check is of clean faces. Among spectators only two values were checked, water's binding among O on Ru and CO's barrier to burning among O on Rh (with 0.44 of a layer, against the measured 0.5), and the mean absolute error was 0.18 eV (20% of the mean size) in rev-vdW-DF2, 0.33 (37%) in r²SCAN+rVV10, 0.18 (21%) in optB88-vdW and 0.27 (30%) in RPBE. These are too few for a pass.", "A lower arrangement may exist. A fragment that is no step's reactant has seldom had such a start.", "Of 161 random states and tops on covered faces, a search twice as long from another seed found one lower by over 0.1 eV for 29 (18%), by 1.12 eV at most, and only a higher one for 25. It found one for 1 of the 2 that had none.", "In 14 random cases with no spin in the narrower cells, VASP's r²SCAN+rVV10 gave the saddles' heights over their two ends within 0.008 eV of this program's on average (1.0% of their mean size), and 0.04 eV at worst."], "search": "The learned potential PET-MAD relaxed 32 starts. Another learned potential relaxed the lowest again, with more starts. DFT relaxed 4 of the proposed structures.", "reaction": "SiH4(g) → Si* + 2 H2(g)", "its_energy_eV": {"covered": {"rev-vdW-DF2": 0.14, "r²SCAN+rVV10": 0.35, "optB88-vdW": 0.26, "RPBE": 0.37, "range": "0.23 eV, 82% of their mean size (0.21 eV without RPBE)", "signs": "agree"}, "clean": {"rev-vdW-DF2": -0.69, "r²SCAN+rVV10": -0.79, "optB88-vdW": -0.52, "RPBE": -0.48}}, "rise_from_the_clean_face_eV": {"rev-vdW-DF2": 0.84, "r²SCAN+rVV10": 1.14, "optB88-vdW": 0.78, "RPBE": 0.85, "range": "0.36 eV, 40% of their mean size (0.36 eV without RPBE)", "signs": "agree"}, "in_rev-vdW-DF2": {"bonded": "Si to 1 Ni and 4 Si", "bonded_on_the_clean_face": "Si to 2 Ni and 3 Si", "bonds_to_the_slab_Å": {"Si1–Si(s)": [2.5, 2.5, 2.54], "Si1–Ni(s)": [2.53], "Si1–Si(l)": [2.7]}, "bader_charge_e": 0.12, "work_function_eV": {"the_layer_alone": 4.86, "with_it": 4.88}, "wavenumbers_cm-1": "172 200 234", "structure_Å": "Si1 0.00 0.00 1.10; Si(s) -1.45 0.06 -0.93; Ni(s) -0.31 1.98 -0.44; Si(s) 1.75 0.98 -0.47; Si(s) 1.28 -1.65 -0.28; Si(l) -2.12 -1.61 0.65"}, "notes": ["Some of the clean face's values are from a cell of another width."], "run_times": ["a search for a fragment's layers with the learned potential PET-MAD (148 atoms): 4,664 s on 16 vCPUs (AMD EPYC).", "anneals by molecular dynamics, and relaxations with a learned potential, and not DFT (124 atoms): 151 s on one shared H100.", "relaxations with a learned potential, and not DFT, 2 runs (124 to 125 atoms): 2 to 4 s each on one shared H100.", "rev-vdW-DF2 relaxation of a slab in our DFT code, 7 runs (124 to 125 atoms): 94 to 235 s each on 16 vCPUs (AMD EPYC, Intel Xeon).", "rev-vdW-DF2 single point on a slab in our DFT code, with a search for lower electronic states, 4 runs (124 to 125 atoms): 43 to 770 s each on 16 vCPUs (AMD EPYC).", "a search for a fragment's poses with the learned potential PET-MAD (125 atoms): 119 s on 16 vCPUs (Intel Xeon).", "r²SCAN+rVV10 single point on a slab in our DFT code, with a search for lower electronic states, 2 runs (124 to 125 atoms): 227 to 392 s each on 16 vCPUs (AMD EPYC, Intel Xeon).", "optB88-vdW single point on a slab in our DFT code, with a search for lower electronic states, 2 runs (124 to 125 atoms): 62 to 107 s each on 16 vCPUs (AMD EPYC, Intel Xeon).", "RPBE single point on a slab in our DFT code, with a search for lower electronic states, 2 runs (124 to 125 atoms): 51 to 153 s each on 16 vCPUs (AMD EPYC, Intel Xeon).", "rev-vdW-DF2 force constants of an adsorbate by finite differences in our DFT code (125 atoms): 148 s on 16 vCPUs (AMD EPYC)."]}